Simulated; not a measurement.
{"formula": "Sc6AuSb2", "space_group": "P-62m", "property": "Mössbauer parameters", "of": {"nucleus": "121Sb"}, "method": {"name": "r²SCAN", "program": "dft", "known_error": "In our tests its isomer shifts missed 16 measured ones by 0.5 mm/s on average, and its quadrupole couplings missed 83 measured ones of various elements, three of them Sb's, by 10% in the median."}, "notes": ["The parameters are for atoms at rest. Velocities are for the γ ray of 37.13 keV. The coupling is eQVzz, for the ground level's tabulated quadrupole moment Q of −543 mb (Stone, IAEA, INDC(NDS)-0833, 2021).", "The hyperfine field rests on the calculated magnetic order, leaves out its orbital and dipolar parts, and isn't given as a value. At Sb in Pd₂MnSb it was 15% too large (Phys. Rev. C 13, OSTI 7362589).", "The isomer shift is against InSb, from the density at the nucleus by a straight line that is fitted to the measured shifts of 16 sites. In our tests that line put InSb itself at +0.47 mm/s, and not at zero. How well it ranks similar crystals hasn't been tested.", "Spin–orbit coupling is left out, which can move the gradients at and beside Au and Sb. In our tests it moved some heavy elements' by next to nothing, and Bi's in Bi₂Se₃ by over half.", "The gradients are those of the magnetic state, whose order, uneven filling of the orbitals or slight distortion can give a site a gradient or an asymmetry that the structure's symmetry forbids.", "The remaining notes are on the crystal's structure and ground state.", "r²SCAN can give a metal moments that are too large, or that the real one lacks, and can choose the wrong order."], "values": {"sites": {"Sb": {"isomer_shift_mm_per_s": 1.85, "quadrupole_coupling_mm_per_s": -0.16, "Vzz_1e21_V_per_m2": 0.37, "asymmetry": 0, "Vzz_axis": "along c", "contact_hyperfine_field_T": null}}}, "structure": {"cell": {"a": 7.715, "c": 4.015}, "sites": [["Sc", "3f", 0.4037, 0, 0], ["Sc", "3g", 0.7542, 0, 0.5], ["Au", "1a", 0, 0, 0], ["Sb", "2d", "1/3", "2/3", 0.5]], "relaxed_in": "r²SCAN", "starting_structure": "a calculated one from the Alexandria database"}, "ground_state": {"method": "r²SCAN", "program": "dft", "energy_above_hull_meV_per_atom": 35, "magnetic_order": "ferromagnetic"}, "notes_on_the_results": {"notes": ["At Sb the calculation gives a contact hyperfine field of −7.2 T, counted as positive along the crystal's net spin moment.", "By Löwdin's projections, Sb's valence shell holds 1.57 s and 4.15 p electrons, of which the p orbital along the axis of Vzz holds 1.37 electrons, and the two across it 1.39 each on average. These counts move charge from anions to cations, so they compare only between sites with like neighbours, and to about 0.03 electron. In our tests an imbalance of under 0.2 electron followed the gradient poorly. In a few test crystals an s electron was worth about −19 mm/s of shift, and a p electron +1."]}, "run_times": {"this_property": ["r²SCAN single point with electric field gradients, 2 runs (9 atoms, spin-polarised): 67 s (1,296 k-points) and 93 s (2,420 k-points) on 16 vCPUs (AMD EPYC).", "r²SCAN single point (9 atoms, 576 k-points, spin-polarised): 2.8 min on 4 vCPUs (AMD EPYC).", "Together these used 54 vCPU-minutes."]}}